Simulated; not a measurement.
{"formula": "Ca5SeS4", "space_group": "C2/m", "property": "point defect", "of": {"defect": "interstitial S"}, "method": {"name": "HSE06 supercell at one k-point, with the atoms held where r²SCAN left them after a search in PBEsol, and corrected for its size", "program": "VASP 6.6.1, with our DFT code for the band gap and the permittivities, and pydefect 0.10.1 for the correction"}, "notes": ["Charges from +2 to −2 were calculated, in a supercell of 50 atoms whose images lie 10.0 Å apart. There, at one mean-value k-point, away from Γ, VASP relaxed 17 defect structures with PBEsol, and then, with r²SCAN, the best at each charge that the defect held. A relaxation stops, often at its first step in the second functional, once it is predicted to gain under 4 meV more in the first or 8 meV in the second, and that gain is counted. One that runs out of steps may have up to 50 meV left. The size correction (after Kumagai and Oba) uses a static permittivity of 10.9 to 11.0 by axis.", "VASP then ran HSE06 on six of the defect's structures and on the perfect cell, with the atoms held. Those are the states that were stable in r²SCAN or might become so, and the hybrid hasn't tested any other charge. The valence-band top is the perfect cell's highest level, moved by r²SCAN's step from its k-point to the true top, and the gap of 3.2 eV is HSE06's by our DFT code.", "Each charge's spin was chosen at a k-point that splits degenerate levels, and in PBEsol unless another came close there, so a higher one may be the true one. Only its likeliest places were calculated, so a lower one may have been missed. Only the nearest neighbours are listed, so longer bonds may be left out.", "The remaining notes are on the crystal's structure and ground state.", "The gap in r²SCAN is typically 20 to 30% too narrow, by our tests."], "caution": "Some of these results are doubtful; see the notes after them.", "structure": {"cell": {"a": 13.471, "b": 4.06, "c": 9.952, "beta": 119.5}, "sites": [["Ca", "2a", 0, 0, 0], ["Ca", "4i", 0.2022, 0, 0.805], ["Ca", "4i", 0.3968, 0, 0.6038], ["Se", "2c", 0, 0, 0.5], ["S", "4i", 0.2004, 0, 0.298], ["S", "4i", 0.4006, 0, 0.0993]], "relaxed_in": "r²SCAN", "starting_structure": "a calculated one from the Alexandria database"}, "values": {"host_band_gap_eV": 3.23, "stable_charges": [2, 1, 0, -2], "transition_levels": [{"charges": "+2/+1", "above_valence_band_eV": 0.08, "below_conduction_band_eV": 3.15}, {"charges": "+1/0", "above_valence_band_eV": 0.17, "below_conduction_band_eV": 3.06}, {"charges": "0/-2", "above_valence_band_eV": 3.12, "below_conduction_band_eV": 0.12}]}, "ground_state": {"method": "r²SCAN", "program": "our DFT code", "energy_above_hull_meV_per_atom": 6, "magnetic_order": "none"}, "notes_on_the_results": {"notes": ["As the Fermi level rises through the gap, the defect's charge goes from +2 to +1, then 0, then −2. (+2/+1) lies 0.08 eV above the valence-band top and 3.15 eV below the conduction-band bottom. (+1/0) lies 0.17 eV above the valence-band top and 3.06 eV below the conduction-band bottom. (0/−2) lies 3.12 eV above the valence-band top and 0.12 eV below the conduction-band bottom. It takes more than one electron at once (negative U), and there the charge −1 lies 0.37 eV higher.", "Counting from the valence-band top, the study from r²SCAN's energies, in the same gap, has (+2/+1) at 0.09 eV; (+1/0) at 0.28 eV; (0/−2) at 3.06 eV.", "At a charge of −2, it has 4 Ca at 2.53 Å and 4 S at 2.96 to 2.99 Å. At a charge of 0, it has 1 S at 2.07 Å, and one S atom has moved 1.0 Å away from it. At a charge of +1, with one unpaired electron and 77% of the atoms' spin on one S and two Se, it has 1 Se at 2.19 Å and 2 Ca at 2.60 Å, and one Se atom has moved 0.8 Å away from it. At a charge of +2, it has 2 Se at 2.40 Å, 1 S at 2.44 Å and 1 Ca at 2.56 Å, and one Ca atom has moved 0.7 Å away from it.", "That near the valence-band top, and at so high a charge, (+2/+1) may not lie in the gap at all, given the error of the correction for the cell's size. That near the conduction-band bottom, and at so high a charge, (0/−2) may not lie in the gap at all, given the error of the correction for the cell's size.", "In r²SCAN another spin lay about as low at a charge of +2. The hybrid wasn't run with that spin, so such a charge may be more stable than it seems here.", "The charge +1 is stable by only 0.05 eV, which is within this method's error, so it may not be stable at all. HSE06 often makes so wide a gap too narrow, by a few tenths of an eV or, in the widest, by over 2 eV, so levels may lie further from one edge or both than is given, and one just inside the true gap may be missed."], "on_the_method": {"known_error": "This sort of defect wasn't checked systematically, but donors' levels deeper than 0.1 eV were 0.3 eV from measured ones on average, and anion vacancies' 0.5 eV."}}, "run_times": {"this_property": ["Our DFT code, r²SCAN single point (10 atoms, 48 k-points): 5 s on 4 vCPUs (AMD EPYC).", "Our DFT code, HSE06 single point with band energies (10 atoms, 54 k-points, bands at 2 k-points): 95 s on 16 vCPUs (AMD EPYC).", "Our DFT code, r²SCAN single point with band energies (10 atoms, 108 k-points, bands at 4 k-points): 15 s on 4 vCPUs (AMD EPYC).", "Our DFT code, r²SCAN DFPT Γ-point phonons, permittivity and Born charges with their ground state (10 atoms, 48 k-points, further k-points of its own for the field's response): 38 s on 16 vCPUs (AMD EPYC).", "pydefect, finite-size charge corrections, 29 runs: 2 to 4 s each on 4 vCPUs, summing to 69 s.", "Its runs, timed or not, include those on the perfect crystal, and the semilocal search for the defect's structures."]}}